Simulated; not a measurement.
{"material": "amorphous SiO₂/largely crystalline HfO₂ with an oxide layer of 50% Al and 50% Bi", "family": "dipole layers between amorphous silica and largely crystalline hafnia", "design": {"dopant": "Bi", "codopant": "Al", "share": 50}, "added_cations_1e14_per_cm2": {"Al": 3.63, "Bi": 3.63}, "method": "Learned potentials made this structure. NEP89 quenched the two films, and PET-MAD relaxed them, and then, with every mass set to 25 u, melted the middle of the stack at 5000 K, held it at 3200 K for 4.5 ps, cooled it to 1400 K in 9 ps and then to 100 K, and relaxed it. r²SCAN at 500 eV (PAW, Γ point, dipole correction) then relaxed it for up to 12 steps, towards 0.12 eV/Å. Atoms tagged 0 stayed where the potentials put them, and those tagged 2 moved as one body. The undoped stacks' and crystalline oxides' values were calculated beforehand in the DFT code, with the same PAW files. A threshold shift is the vacuum step of a blank, which is the same stack with a layer of HfO₂, less this stack's.", "check_against_measurements": "This method missed its check: for six elements, differences between mean shifts were 0.32 V off, where 0.25 was allowed and predicting no change gives 0.44. That supports a large change's direction, and not its size. The other quantities are unchecked. Measured with Al alone, in other stacks: +40 mV for each 10¹⁴/cm² (Suarez-Segovia et al., IEEE Electron Device Letters), and +0.12 V for 0.56 nm of its oxide (Zheng et al., IEEE Transactions on Electron Devices, 2022). No measured shift was compared for Bi.", "limits": "There is no silicon channel, gate metal or fixed charge, and the layer was put at the interface by hand. The potentials have no explicit long-range electrostatics. PET-MAD's energies favour large dipoles more than r²SCAN's do, so it probably exaggerates differences between layers. The slab's free faces can set its gap. The melt's height is fixed by an assumed volume for each oxide, which the added thickness mostly repeats.", "note": "This is one small glass. Its step scatters from glass to glass by 0.6 to 1.2 V, depending on the layer, so only the mean of many is a prediction. A state's shares are as the DFT code divides it among the atoms, and another division would give other shares.", "zero_of_the_shifts": "The blank only adds HfO₂ to HfO₂, which should shift nothing, yet its vacuum step lies 0.26 ± 0.05 V from that of the stack with no layer, for an unknown cause. So the zero of these shifts is unsure by about that much, and those from the blank were mostly more negative than the measured ones.", "threshold_shift_of_all_cells_V": {"mean": -0.333, "standard_error": 0.073, "cells": 126, "mean_from_the_stack_with_no_layer": -0.07}, "r2SCAN": {"vacuum_step_hafnia_less_silica_eV": -2.064, "slab_gap_eV": 3.646, "highest_filled_state_shares": {"O": 0.95, "Si": 0.01, "Hf": 0.0, "Al": 0.01, "Bi": 0.03}, "lowest_empty_state_shares": {"O": 0.43, "Si": 0.0, "Hf": 0.46, "Al": 0.0, "Bi": 0.1}, "threshold_shift_V": 0.287, "largest_force_left_eV_per_angstrom": 0.07, "dopants": {"Al": {"effective_coordination_number": 3.95, "oxygen_bond_angstrom": 1.786, "share_of_its_oxygens_on_Si": 0.36, "share_of_its_oxygens_on_Hf": 0.43}, "Bi": {"effective_coordination_number": 3.42, "oxygen_bond_angstrom": 2.197, "share_of_its_oxygens_on_Si": 0.33, "share_of_its_oxygens_on_Hf": 0.5}}, "Si_O_Si_bridges": 42, "oxygens_on_one_Si": 12, "O_O_bonds": 0}, "structure_from_the_learned_potentials": {"cell_angstrom": [10.5, 10.5, 30.0], "elements": "O O Si O Si Si Si O O O O Si O O O O O O O Si O Si O Si O Si Si O O Si O Si O O O O O Si O O Si O Si Si O O Si O O O O Si Si O O O Si O Si O O O O O O O O Si O Si Si O O O O O Hf O O Hf Hf Hf O O Hf O O O O O Hf O O Hf Hf Hf Hf O O O O O Hf O Hf O O O Hf O O O O O O O Hf Hf Hf Hf Hf O Hf Hf O O O O O O Hf O O Hf O O O Hf O O Hf O O O Al Al Al O Bi Bi O O O O O O O O Bi O Al O O Bi", "tags": "10101110010010010110101010010010010000111011101000000100111001110110001011212111111121122221121212111121122121122222111111212111111121111221111111111111111111111111", "positions_angstrom": [[2.92, 1.541, 10.253], [4.858, 1.587, 7.905], [5.076, 7.033, 9.803], [4.294, 5.002, 6.983], [0.298, 10.154, 12.307], [1.303, 1.71, 10.654], [4.778, 5.737, 15.509], [9.667, 4.363, 6.387], [8.791, 8.791, 8.531], [0.842, 0.159, 10.836], [9.619, 6.216, 8.051], [8.195, 3.984, 7.008], [4.38, 6.185, 11.002], [8.882, 0.385, 5.436], [7.023, 5.058, 6.652], [0.189, 2.484, 9.669], [2.601, 3.229, 6.172], [9.597, 2.136, 15.436], [8.327, 2.575, 11.005], [2.325, 1.642, 6.272], [1.592, 8.298, 15.188], [7.65, 1.052, 6.282], [1.772, 10.224, 13.07], [9.894, 7.629, 8.787], [5.316, 5.618, 14.018], [5.708, 5.776, 7.24], [1.197, 8.036, 6.511], [1.742, 5.775, 10.916], [0.794, 8.129, 8.109], [0.125, 5.529, 6.957], [6.848, 0.323, 11.408], [8.999, 10.402, 8.536], [2.305, 1.253, 7.875], [6.027, 6.051, 16.465], [0.942, 1.291, 5.53], [7.701, 0.554, 7.834], [5.988, 5.991, 8.828], [3.509, 1.893, 8.782], [4.36, 9.925, 11.873], [5.868, 8.317, 10.475], [3.052, 5.81, 11.892], [0.524, 9.231, 5.659], [5.916, 9.465, 11.697], [3.421, 0.022, 13.088], [1.516, 5.791, 15.007], [8.339, 3.732, 8.605], [2.401, 7.053, 14.556], [3.242, 3.494, 8.792], [4.696, 9.592, 7.348], [5.389, 7.23, 6.578], [7.774, 2.646, 6.229], [4.857, 0.524, 6.647], [4.173, 8.086, 7.256], [9.778, 4.708, 10.62], [3.883, 7.493, 8.75], [3.593, 0.827, 5.663], [9.304, 3.353, 9.909], [6.654, 8.901, 13.019], [0.153, 5.962, 11.16], [1.544, 5.079, 7.617], [6.196, 0.616, 5.748], [10.044, 8.78, 12.574], [3.274, 4.404, 12.606], [10.11, 7.272, 10.343], [0.556, 6.672, 5.89], [9.0, 0.311, 10.044], [2.79, 7.009, 12.992], [10.387, 0.167, 6.016], [2.803, 8.039, 6.395], [2.924, 4.26, 7.387], [8.35, 0.955, 11.351], [10.269, 0.291, 7.626], [2.605, 2.609, 21.856], [8.439, 0.998, 21.763], [6.069, 4.439, 22.74], [4.81, 10.041, 16.899], [1.794, 6.185, 23.717], [5.001, 6.18, 21.281], [1.699, 0.542, 15.887], [1.714, 6.333, 19.745], [1.947, 4.416, 16.422], [2.897, 9.583, 16.036], [0.103, 0.019, 18.383], [8.42, 7.915, 21.774], [9.479, 0.936, 23.495], [5.028, 2.675, 21.161], [3.671, 1.596, 13.262], [6.067, 0.938, 22.747], [8.265, 2.686, 23.842], [3.124, 7.937, 23.678], [6.957, 6.191, 22.122], [3.102, 8.024, 20.005], [5.596, 7.884, 18.741], [1.794, 9.682, 23.72], [4.02, 7.899, 21.854], [6.958, 2.688, 22.122], [0.292, 1.398, 16.892], [8.263, 6.181, 23.837], [7.582, 6.196, 20.141], [8.181, 9.717, 19.972], [8.387, 7.36, 17.886], [10.295, 3.04, 19.942], [9.481, 4.437, 23.482], [2.68, 9.467, 18.089], [1.738, 2.556, 19.91], [3.12, 0.935, 23.668], [0.042, 2.679, 22.779], [6.394, 2.486, 17.071], [6.957, 9.689, 22.125], [8.426, 4.409, 21.762], [2.54, 6.259, 21.839], [8.263, 9.683, 23.848], [0.042, 6.184, 22.781], [0.041, 9.682, 22.79], [6.067, 7.938, 22.749], [0.754, 4.432, 24.555], [4.014, 4.445, 21.763], [4.033, 0.943, 21.833], [4.601, 9.544, 18.896], [8.884, 4.397, 19.753], [8.169, 3.301, 16.414], [2.587, 4.423, 20.101], [9.479, 7.937, 23.491], [8.956, 7.83, 19.733], [3.122, 4.438, 23.667], [0.449, 8.162, 19.898], [0.596, 0.854, 20.63], [2.594, 9.71, 21.853], [7.765, 3.928, 14.53], [5.499, 4.371, 19.012], [6.386, 6.045, 18.394], [5.082, 9.682, 21.078], [0.754, 0.937, 24.564], [9.21, 1.028, 19.741], [7.293, 10.442, 15.93], [3.129, 0.894, 19.886], [1.771, 5.877, 17.849], [1.793, 2.684, 23.715], [0.753, 7.931, 24.562], [5.794, 0.838, 18.816], [1.615, 9.784, 19.806], [8.683, 7.597, 14.798], [8.012, 4.645, 17.956], [9.969, 4.644, 16.044], [6.052, 2.68, 18.922], [9.079, 7.378, 13.043], [2.591, 2.922, 13.184], [4.014, 9.752, 14.394], [6.685, 4.717, 12.773], [6.592, 8.641, 15.094], [1.271, 2.539, 12.054], [10.224, 5.86, 19.805], [7.725, 6.42, 12.458], [10.336, 6.116, 12.741], [1.518, 2.77, 17.79], [8.978, 1.966, 17.903], [7.507, 2.658, 20.041], [9.479, 0.745, 12.534], [10.128, 3.661, 13.936], [1.638, 3.185, 14.72], [6.163, 0.707, 17.001], [3.867, 4.526, 16.096], [3.796, 7.088, 15.48], [9.961, 6.888, 16.343]]}, "structure_after_r2SCAN": {"cell_angstrom": [10.5, 10.5, 30.0], "elements": "O O Si O Si Si Si O O O O Si O O O O O O O Si O Si O Si O Si Si O O Si O Si O O O O O Si O O Si O Si Si O O Si O O O O Si Si O O O Si O Si O O O O O O O O Si O Si Si O O O O O Hf O O Hf Hf Hf O O Hf O O O O O Hf O O Hf Hf Hf Hf O O O O O Hf O Hf O O O Hf O O O O O O O Hf Hf Hf Hf Hf O Hf Hf O O O O O O Hf O O Hf O O O Hf O O Hf O O O Al Al Al O Bi Bi O O O O O O O O Bi O Al O O Bi", "tags": "10101110010010010110101010010010010000111011101000000100111001110110001011212111111121122221121212111121122121122222111111212111111121111221111111111111111111111111", "positions_angstrom": [[2.922, 1.526, 10.248], [4.858, 1.587, 7.905], [5.083, 7.034, 9.788], [4.294, 5.002, 6.983], [0.307, 10.136, 12.274], [1.297, 1.686, 10.607], [4.72, 5.702, 15.413], [9.667, 4.363, 6.387], [8.791, 8.791, 8.531], [0.838, 0.135, 10.798], [9.619, 6.216, 8.051], [8.195, 3.984, 7.008], [4.399, 6.185, 10.994], [8.882, 0.385, 5.436], [7.023, 5.058, 6.652], [0.183, 2.455, 9.625], [2.601, 3.229, 6.172], [9.58, 2.04, 15.34], [8.348, 2.568, 11.006], [2.325, 1.642, 6.272], [1.538, 8.272, 15.098], [7.65, 1.052, 6.282], [1.787, 10.213, 13.021], [9.894, 7.629, 8.787], [5.318, 5.69, 13.936], [5.708, 5.776, 7.24], [1.197, 8.036, 6.511], [1.762, 5.744, 10.855], [0.794, 8.129, 8.109], [0.125, 5.529, 6.957], [6.862, 0.315, 11.418], [8.999, 10.402, 8.536], [2.305, 1.253, 7.875], [5.946, 5.965, 16.412], [0.942, 1.291, 5.53], [7.701, 0.554, 7.834], [5.988, 5.991, 8.828], [3.509, 1.893, 8.782], [4.375, 9.907, 11.825], [5.889, 8.314, 10.44], [3.059, 5.786, 11.846], [0.524, 9.231, 5.659], [5.932, 9.446, 11.668], [3.434, 0.009, 13.032], [1.444, 5.754, 14.984], [8.339, 3.732, 8.605], [2.33, 7.001, 14.502], [3.242, 3.494, 8.792], [4.696, 9.592, 7.348], [5.389, 7.23, 6.578], [7.774, 2.646, 6.229], [4.857, 0.524, 6.647], [4.173, 8.086, 7.256], [9.805, 4.682, 10.602], [3.883, 7.493, 8.75], [3.593, 0.827, 5.663], [9.314, 3.338, 9.888], [6.665, 8.853, 12.977], [0.178, 5.941, 11.123], [1.544, 5.079, 7.617], [6.196, 0.616, 5.748], [10.038, 8.771, 12.543], [3.286, 4.378, 12.557], [10.122, 7.26, 10.338], [0.556, 6.672, 5.89], [9.002, 0.301, 10.045], [2.753, 6.964, 12.951], [10.387, 0.167, 6.016], [2.803, 8.039, 6.395], [2.924, 4.26, 7.387], [8.357, 0.946, 11.348], [10.269, 0.291, 7.626], [2.537, 2.453, 21.772], [8.392, 0.857, 21.673], [6.014, 4.285, 22.653], [4.835, 9.868, 16.823], [1.739, 6.031, 23.629], [4.944, 6.026, 21.199], [1.75, 0.502, 15.842], [1.66, 6.19, 19.67], [1.894, 4.306, 16.332], [2.897, 9.493, 15.948], [0.068, -0.113, 18.282], [8.363, 7.755, 21.691], [9.424, 0.782, 23.407], [4.962, 2.525, 21.117], [3.678, 1.582, 13.201], [6.013, 0.784, 22.66], [8.21, 2.532, 23.754], [3.069, 7.783, 23.591], [6.902, 6.037, 22.034], [3.04, 7.885, 19.916], [5.567, 7.737, 18.72], [1.74, 9.528, 23.633], [3.962, 7.75, 21.766], [6.903, 2.533, 22.035], [0.258, 1.27, 16.798], [8.208, 6.026, 23.75], [7.539, 6.03, 20.065], [8.133, 9.566, 19.907], [8.324, 7.21, 17.819], [10.256, 2.887, 19.895], [9.426, 4.283, 23.394], [2.664, 9.339, 17.99], [1.693, 2.414, 19.817], [3.065, 0.78, 23.58], [-0.012, 2.524, 22.691], [6.381, 2.341, 16.961], [6.903, 9.534, 22.038], [8.379, 4.252, 21.675], [2.482, 6.114, 21.756], [8.208, 9.528, 23.76], [-0.013, 6.03, 22.694], [-0.013, 9.528, 22.702], [6.012, 7.784, 22.661], [0.7, 4.278, 24.467], [3.957, 4.29, 21.682], [3.974, 0.793, 21.752], [4.574, 9.4, 18.815], [8.841, 4.236, 19.666], [8.145, 3.201, 16.308], [2.542, 4.272, 20.025], [9.425, 7.783, 23.403], [8.905, 7.673, 19.653], [3.067, 4.284, 23.579], [0.393, 8.018, 19.786], [0.548, 0.689, 20.542], [2.537, 9.552, 21.772], [7.716, 3.866, 14.461], [5.451, 4.209, 18.913], [6.336, 5.9, 18.325], [5.033, 9.536, 20.996], [0.699, 0.783, 24.476], [9.181, 0.88, 19.651], [7.322, 10.316, 15.88], [3.082, 0.741, 19.8], [1.745, 5.745, 17.784], [1.738, 2.529, 23.627], [0.698, 7.777, 24.474], [5.765, 0.713, 18.726], [1.574, 9.63, 19.698], [8.685, 7.51, 14.737], [7.962, 4.512, 17.874], [9.955, 4.534, 15.981], [6.047, 2.543, 18.789], [9.102, 7.338, 12.982], [2.59, 2.898, 13.116], [4.028, 9.736, 14.335], [6.664, 4.709, 12.711], [6.599, 8.531, 15.036], [1.256, 2.52, 12.004], [10.18, 5.703, 19.724], [7.762, 6.37, 12.379], [10.377, 6.093, 12.707], [1.46, 2.656, 17.704], [8.964, 1.874, 17.836], [7.45, 2.518, 19.958], [9.5, 0.742, 12.524], [10.086, 3.544, 13.819], [1.598, 3.136, 14.616], [6.165, 0.56, 16.929], [3.803, 4.462, 15.922], [3.722, 7.043, 15.432], [9.941, 6.772, 16.279]]}, "run_times": ["melt and quench of 2 cells with the learned potential PET-MAD, 64 runs (164 atoms): 3,528 to 5,524 s each on 4 vCPUs (AMD EPYC).", "r²SCAN relaxation, 128 runs (164 atoms): 132 to 892 s each on 16 vCPUs (AMD EPYC, Intel Xeon).", "HSE06 single point, 4 runs (164 atoms): 434 to 742 s each on 16 vCPUs (AMD EPYC, Intel Xeon)."]}